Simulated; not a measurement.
{"formula": "BaAg2", "space_group": "P6/mmm", "property": "orbital make-up of the electronic states", "method": {"name": "r²SCAN, with Löwdin's projections of the states", "program": "our DFT code", "known_error": "In our tests on 61 crystals, our DFT code and VASP agreed within 0.05 eV on a centre and 1 point on a share nine times in ten, but another choice of orbitals often changes a share by 10 to 60% of itself, and typically moves a centre by 0.1 eV, or by 0.3 for an early metal's d and 0.7 for a metal's p."}, "notes": ["Our DFT code projects the states on free atoms' orbitals, made orthogonal by Löwdin's method, and our own script averages over energy, so counts and shares are approximate.", "A shell's centre is the mean energy of the middle 80% of its filled states, over all its element's atoms, and its marks are the means around their 10% and 90% points. Its count includes its share of the bonds, so a formally empty shell has one too.", "Energies are from the Fermi level, and states are counted down to −12 eV, or −17 for Ba 5p. A shell may have gaps between its marks, so its centre is a mean and needn't be a level. Weight in a distant band can pull a mark far out, and the centre too.", "Densities of states are of both spins, and are converged to about 5%, except beside narrow peaks and in dips. Those at the Fermi level are averaged over about 0.1 eV, so beside a steep edge they take in its tail.", "The empty d shell of Ba is projected on for the shares, and not for the counts.", "The d shell of Ba is wide enough to take in part of the neighbours' states, so its weight at the Fermi level can be too high.", "These states are calculated without spin–orbit coupling, which would split Ba 5p."], "caution": "Some of these results are doubtful; see the notes after them.", "values": {"filled_shells": {"Ba 5p": {"electrons_per_atom": 6.0, "centre_eV": -14.28, "lower_mark_eV": -14.4, "upper_mark_eV": -14.2}, "Ag 4d": {"electrons_per_atom": 9.9, "centre_eV": -4.96, "lower_mark_eV": -5.7, "upper_mark_eV": -4.2}}, "states_at_the_fermi_level_per_eV_per_atom": 0.34, "mean_states_per_eV_per_atom_in_ranges_from_the_fermi_level": {"−1.5 to 0 eV": 0.29, "−0.3 to 0 eV": 0.26, "0 to 0.3 eV": 0.55, "0 to 1.5 eV": 0.85}, "shares_at_the_fermi_level_percent": {"Ba 5d": 47, "Ag 4d": 4, "the rest": 49}, "states_at_the_fermi_level_per_eV_per_atom_of_its_element": {"Ba 5d": 0.47, "Ag 4d": 0.019}}, "structure": {"cell": {"a": 4.859, "c": 4.364}, "sites": [["Ba", "1a", 0, 0, 0], ["Ag", "2d", "1/3", "2/3", 0.5]], "relaxed_in": "r²SCAN", "starting_structure": "a measured one from the Crystallography Open Database"}, "ground_state": {"method": "r²SCAN", "program": "our DFT code", "energy_above_hull_meV_per_atom": 0, "magnetic_order": "none"}, "notes_on_the_results": {"notes": ["Within 1.5 eV of the Fermi level the density of states, per eV and atom and averaged over about 0.1 eV, is highest (1.35) at +1.15 eV. Within 1.5 eV of the Fermi level it is lowest (0.22) at −0.30 eV.", "The rest of the states lies in shells that aren't named, such as most elements' outer s, or in no orbital, as between the atoms. At the Fermi level it is so large that the named shells are a poor description. Most metals' empty p shells aren't projected on, so their neighbours' counts and shares take in part of that weight.", "The remaining notes are on the crystal's structure and ground state.", "The crystal's relaxation moved far from the starting structure.", "Its volume ends 6% larger than in the measured structure from which it began, which is beyond the usual error.", "The crystal's relaxation began in space group Imma with 6 atoms in the primitive cell, and ended within 0.03 Å of the higher symmetry of space group P6/mmm."]}, "run_times": {"this_property": ["Our DFT code, r²SCAN single point with density of states, 2 runs (3 atoms, 648 k-points, 3,840-point k-mesh for the density of states): 7 s each on 4 vCPUs (AMD EPYC).", "Of these, the runs added for the analysis of the shells used 28 vCPU-seconds.", "Of these, the runs added for the analysis of the Fermi level used 28 vCPU-seconds."]}}